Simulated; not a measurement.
{"formula": "Th6PSe3S2", "space_group": "C2/m", "property": "orbital make-up of the electronic states", "method": {"name": "r²SCAN+rVV10, with Löwdin's projections of the states", "program": "our DFT code", "known_error": "In our tests on 61 crystals, our DFT code and VASP agreed within 0.05 eV on a centre and 1 point on a share nine times in ten, but another choice of orbitals often changes a share by 10 to 60% of itself, and typically moves a centre by 0.1 eV, or by 0.3 for an early metal's d and 0.7 for a metal's p."}, "notes": ["Our DFT code projects the states on free atoms' orbitals, made orthogonal by Löwdin's method, and our own script averages over energy, so counts and shares are approximate.", "A shell's centre is the mean energy of the middle 80% of its filled states, over all its element's atoms, and its marks are the means around their 10% and 90% points. Its count includes its share of the bonds, so a formally empty shell has one too.", "Energies are from the Fermi level, and states are counted down to −12 eV, or −17 for Th 6d, P 3p, Se 4p and S 3p. A shell may have gaps between its marks, so its centre is a mean and needn't be a level. Weight in a distant band can pull a mark far out, and the centre too.", "Densities of states are of both spins, and are converged to about 5%, except beside narrow peaks and in dips. Those at the Fermi level are averaged over about 0.1 eV, so beside a steep edge they take in its tail.", "The rest of the states lies in shells that aren't named, such as most elements' outer s, or in no orbital, as between the atoms. Most metals' empty p shells aren't projected on, so their neighbours' counts and shares take in part of that weight.", "The d shell of Th is wide enough to take in part of the neighbours' states, so its weight in the filled states and at the Fermi level can be too high.", "The f shell of Th is empty in the free atom, so its count is mixed in from other states, and its weight in the filled states and at the Fermi level depends much on the projection.", "These states are calculated without spin–orbit coupling, which would split Se 4p, Th 5f and Th 6d."], "values": {"filled_shells": {"Th 6d": {"electrons_per_atom": 2.8, "centre_eV": null, "lower_mark_eV": null, "upper_mark_eV": -0.4}, "Th 5f": {"electrons_per_atom": 0.6, "centre_eV": -1.99, "lower_mark_eV": -5.4, "upper_mark_eV": -0.2}, "P 3p": {"electrons_per_atom": 3.4, "centre_eV": -3.59, "lower_mark_eV": -4.9, "upper_mark_eV": -3.1}, "Se 4p": {"electrons_per_atom": 4.3, "centre_eV": -5.0, "lower_mark_eV": -6.2, "upper_mark_eV": -4.0}, "S 3p": {"electrons_per_atom": 4.2, "centre_eV": -5.46, "lower_mark_eV": -6.4, "upper_mark_eV": -4.4}}, "states_at_the_fermi_level_per_eV_per_atom": 0.59, "mean_states_per_eV_per_atom_in_ranges_from_the_fermi_level": {"−1.5 to 0 eV": 0.47, "−0.3 to 0 eV": 0.58, "0 to 0.3 eV": 0.7, "0 to 1.5 eV": 1.29}, "shares_at_the_fermi_level_percent": {"Th 6d": 54, "Th 5f": 35, "Se 4p": 2, "S 3p": 1, "P 3p": 1, "the rest": 8}, "states_at_the_fermi_level_per_eV_per_atom_of_its_element": {"Th 6d": 0.64, "Th 5f": 0.42, "P 3p": 0.057, "Se 4p": 0.037, "S 3p": 0.04}}, "structure": {"cell": {"a": 7.063, "b": 12.299, "c": 7.282, "beta": 109.09}, "sites": [["Th", "4i", 0.2567, 0, 0.7697], ["Th", "8j", 0.2438, 0.1664, 0.2319], ["P", "2a", 0, 0, 0], ["Se", "2d", 0, 0.5, 0.5], ["Se", "4h", 0, 0.1651, 0.5], ["S", "4g", 0, 0.3328, 0]], "relaxed_in": "r²SCAN+rVV10", "starting_structure": "a calculated one from the Alexandria database"}, "ground_state": {"method": "r²SCAN+rVV10", "program": "our DFT code", "energy_above_hull_meV_per_atom": 0, "magnetic_order": "none"}, "notes_on_the_results": {"notes": ["Part of Th 6d lies far down, among the s bands, which pull its lower mark down to −9.5 eV, and can pull its centre too, which comes out at −3.41 eV, so neither is given as a value.", "Within 1.5 eV of the Fermi level the density of states, per eV and atom and averaged over about 0.1 eV, is highest (2.75) at the upper end of that range. Within 1.5 eV of the Fermi level it is lowest (0.36) at −1.20 eV."]}, "run_times": {"this_property": ["Our DFT code, r²SCAN+rVV10 single point with density of states (12 atoms, 180 k-points, 1,210-point k-mesh for the density of states): 2.5 min on 16 vCPUs (Intel Xeon)."]}}